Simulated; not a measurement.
{"formula": "Fe2Ni", "space_group": "C2/m", "property": "plasma frequency and Fermi velocity", "method": {"name": "r²SCAN", "program": "The DFT code and BoltzTraP2 26.3.1", "known_error": "In our tests on 28 metals, its plasma frequencies missed the measured ones by 13% in the median and were mostly too high, most of all in the magnets Fe and FeSn, at 1.7 and 2.6 times the measured."}, "notes": ["BoltzTraP2 interpolated the bands from 853 irreducible k-points. The sums over the Fermi surface are at 300 K, without spin–orbit coupling. The plasma frequency is Drude's, unscreened. All electrons are taken to have one mean free path λ, which isn't calculated. Correlations that make electrons heavier are left out.", "These are the figures of the magnetic order that is given, and can change much with that order.", "The remaining notes are on the crystal's structure and ground state.", "r²SCAN puts the magnetic metals Cr, Fe and Co too low in energy beside many of their compounds, so one that has been made can seem unstable, most of all where that element is among its competing phases.", "r²SCAN can give a metal moments that are too large, or that the real one lacks, and can choose the wrong order."], "caution": "The crystal's structure or ground state is in some doubt; see the notes after the results.", "values": {"plasma_frequency_eV": 6.23, "rms_fermi_velocity_1e5_m_per_s": 5.41, "resistivity_times_mean_free_path_1e-16_ohm_m2": 9.37, "lowest_plasma_frequency_eV": 6.07, "highest_plasma_frequency_eV": 6.42, "resistivity_times_mean_free_path_along_best_axis_1e-16_ohm_m2": 8.6, "resistivity_times_mean_free_path_along_worst_axis_1e-16_ohm_m2": 10.2, "spin_polarisation_of_current_percent": 72}, "structure": {"cell": {"a": 8.674, "b": 2.992, "c": 5.607, "beta": 108.73}, "sites": [["Fe", "4i", 0.0029, 0, 0.2524], ["Fe", "4i", 0.3318, 0, 0.9131], ["Ni", "4i", 0.3383, 0, 0.4151]], "relaxed_in": "r²SCAN", "starting_structure": "a calculated one from the Alexandria database"}, "ground_state": {"method": "r²SCAN", "program": "dft", "energy_above_hull_meV_per_atom": 38, "magnetic_order": "ferromagnetic"}, "notes_on_the_results": {"notes": ["The plasma frequency is 6.42 eV at 7° from the normal to the bc plane, 6.19 along b and 6.07 at 7° from c, with a root mean square of 6.23.", "The resistivity times λ is 8.60 × 10⁻¹⁶ Ω m² along b, 9.49 at 6° from the normal to the bc plane and 10.2 at 6° from c, with a harmonic mean of 9.37.", "The mean plasma frequency is 5.78 eV for the majority spin and 2.32 eV for the minority spin, which add in squares. In these sums the two spins have 0.13 and 0.45 states per eV and atom, with root-mean-square velocities of 10.6 and 2.28 × 10⁵ m/s. With one relaxation time, the current's spin polarisation is 72%, in favour of the majority spin.", "The remaining notes are on the crystal's structure and ground state.", "The crystal's relaxation moved far from the starting structure."]}, "run_times": {"this_property": ["r²SCAN single point with band energies, 4 runs (6 atoms, 1,280 k-points, spin-polarised): from 16 s (bands at 314 k-points) to 38 s (bands at 426 k-points) on 16 vCPUs (Intel Xeon), summing to 1.9 min.", "BoltzTraP2, band interpolation and Boltzmann transport, 2 runs (6 atoms, 12 bands): 24 s (314 irreducible k-points) and 29 s (853 irreducible k-points) on 4 vCPUs (Intel Xeon).", "Together these used 35 vCPU-minutes."]}}